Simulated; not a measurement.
{"formula": "TiMn2Fe", "space_group": "F-43m", "property": "magnetocrystalline anisotropy and orbital moments", "method": {"name": "r²SCAN with spin–orbit coupling, by second variation with a local stand-in for r²SCAN's exchange–correlation kernel in the spins' response", "program": "dft", "known_error": "We haven't tested its orbital moments against measurements."}, "notes": ["Orbital moments are means over a site's atoms, within atomic spheres, in second variation, and positive where parallel to the atom's spin.", "The finest k-mesh has 729 points, with 42 empty bands and a smearing of 0.1 eV.", "The remaining notes are on the crystal's structure and ground state.", "r²SCAN puts the magnetic metals Cr, Fe and Co too low in energy beside many of their compounds, so one that has been made can seem unstable, most of all where that element is among its competing phases.", "r²SCAN can give a metal moments that are too large, or that the real one lacks, and can choose the wrong order.", "r²SCAN's large moments on Mn made several metals' volumes over 5% too large in our tests."], "values": {"anisotropy_constant_MJ_per_m3": null, "spin_magnetisation_T": 0.44, "orbital_moments_μB": {"spins along a": {"Mn1": 0.005, "Mn2": 0.007, "Fe": 0.017}}}, "structure": {"cell": {"a": 5.938}, "sites": [["Ti", "4a", 0, 0, 0], ["Mn", "4b", 0.5, 0.5, 0.5], ["Mn", "4c", 0.25, 0.25, 0.25], ["Fe", "4d", 0.75, 0.75, 0.75]], "relaxed_in": "r²SCAN", "starting_structure": "a calculated one from the Open Quantum Materials Database"}, "ground_state": {"method": "r²SCAN", "program": "dft", "energy_above_hull_meV_per_atom": 92, "magnetic_order": "ferrimagnetic"}, "notes_on_the_results": {"notes": ["In the calculated order, spins are opposed in all of the Mn1–Mn2 pairs at 2.57 Å and in all of the Fe–Mn2 pairs at 2.97 Å. An element's sites are numbered as they come in the structure. The real crystal's pattern can be another.", "Spin–orbit coupling is added to the collinear state by second variation. In r²SCAN the spin moments within atomic spheres are Ti 0.17, Mn1 3.43, Mn2 −2.99, Fe 1.34 μB.", "The crystal and its order are cubic, so to second order in the coupling no direction is favoured. The fourth-order constant that is left isn't calculated. In a metal it is usually some hundredths of a MJ/m³, but can be much more where an atom has a large orbital moment."]}, "run_times": {"this_property": ["r²SCAN single point with force-theorem magnetic anisotropy (4 atoms, 9×9×9 k-mesh, spin-polarised): 19 s on 4 vCPUs (AMD EPYC)."]}}